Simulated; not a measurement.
{"reaction": "InMe2(OH) → InMe(OH) + Me", "what": "Loss of Me from hydroxodimethylindium as a radical, in the gas", "ligands": {"Me": "methyl", "OH": "hydroxo"}, "about": "Each species is calculated as one uncharged molecule in vacuum, in its lowest form found, whatever its form in a real solid, liquid or vapour. Molecules are chosen to fill series, and some have never been made.", "series": ["Loss of Me from MMe2(OH) as a radical, in the gas", "Loss of X from In(OH)X2 as a radical, in the gas", "Loss of Me from InMe2Z as a radical, in the gas", "Loss of Me from InMeₙ(OH)₃₋ₙ as a radical, in the gas"], "method": {"program": "The DFT code, in Gaussian basis sets, with all electrons and scalar relativity (X2C).", "structures": "Shapes, conformers and spins were searched with the learned potential OrbMol-v2. The lowest few of each spin were then relaxed in PBE0-D3(BJ), which also gave the harmonic vibrations. That used x2c-TZVPPall on C and H, and the energies' basis on other atoms.", "energies": "Single points on those structures, each with a search for lower electronic states, in x2c-TZVPPall (quadruple zeta from K on) with added diffuse functions, and with no counterpoise correction. Open shells are unrestricted, and so is a singlet where that lowers it. Each species has the spin that is lowest in ωB97M-V, which is the main method. ωB97M(2) is a double hybrid.", "CCSD(T)": "On restricted Hartree–Fock orbitals, in x2c-TZVPPall, plus MP2's change on going to x2c-QZVPPall with added diffuse functions. Hf to Hg instead have cc-pwCVTZ-PP and cc-pwCVQZ-PP, with core potentials. The valence is correlated, with any shells just under it, and the rest is frozen. It isn't extrapolated to a complete basis.", "thermal_terms": "An ideal gas at 1 bar, of rigid rotors with PBE0-D3(BJ)'s unscaled harmonic vibrations. The entropy of modes under about 100 cm⁻¹ is damped by Grimme's formula. Only one conformer counts, so entropies and free energies of floppy molecules are rough. All the methods share these terms, and the spin–orbit shift.", "charges_and_bond_orders": "Intrinsic charges and spin populations come from the DFT code's own form of intrinsic atomic orbitals, and bond orders are Wiberg–Mayer indices in similar orbitals.", "spin_orbit_coupling": "Its shift is that of self-consistent two-component PBE0, in a triple-zeta basis with spin–orbit core potentials on heavy atoms. A light degenerate radical has its first-order lowering instead, and a free F, Cl or Br atom has its hydride's shift plus that lowering (an atom's from the DFT code's built-in PBE atom)."}, "check_against_measurements": "This reaction counts as unchecked, as the check had too few cases like it. On 36 measured main-group bond enthalpies (nearly all to H, halogens or alkyls, and none of them to Ga or In), ωB97M-V is off by a mean of 10 kJ/mol (3.1%), and passes the marks that were set beforehand.", "check_of_the_search": "Of 139 random reactions that were searched again, with 2.5 times the effort and other random starts, 0 of 263 species and 2 of 32 saddles came out over 4 kJ/mol lower. The largest fall in a barrier was 41 kJ/mol (13%). The reaction enthalpies moved by a mean of 0.1 kJ/mol (0.04%). That leaves out 1 whose repeat hadn't ended.", "products_less_reactants": {"enthalpy_at_298_K_kJ_per_mol": {"ωB97M-V": 262.4, "PBE0-D3(BJ)": 248.8, "r²SCAN-D4": 230.1, "ωB97M(2)": 262.7, "CCSD(T)": 258.4}, "agreement": "The 5 values agree on its sign. They span 33 kJ/mol, or 12% of ωB97M-V's.", "its_parts_kJ_per_mol": {"ωB97M-V electronic energy": 276.2, "spin–orbit shift": 0.1, "PBE0-D3(BJ) zero-point energy": -17.9, "heating to 298 K": 3.9}, "PBE0-D3(BJ)_entropy_at_298_K_J_per_mol_K": 151, "ωB97M-V_Gibbs_energy_at_1_bar_kJ_per_mol": {"298 K": 218, "500 K": 185, "700 K": 153}, "D3(BJ)_dispersion's_part_of_PBE0's_value_kJ_per_mol": 4.5}, "the_broken_bond_in_PBE0-D3(BJ)": {"ligand": "Me", "distances_Å": {"In–C": 2.148}, "bond_order": 0.84, "relaxed_force_constant_N_per_m": 192, "ligand's_intrinsic_charge_e": -0.31, "ligand's_Bader_charge_e": -0.36, "electronic_energy_to_part_the_unrelaxed_fragments_kJ_per_mol": 297, "their_relaxation_afterwards_kJ_per_mol": {"the rest": -3, "the ligand": -32}}, "ceilings_on_the_rate": {"method": "A rough ceiling, as no path was searched: the equilibrium constant, times the rate at which the two products would rejoin if every collision of hard spheres 5 Å across did so, and at most kT/h. A barrier to rejoining, a change of spin or the need to line up makes the real rate lower, perhaps by powers of ten. It's the forward rate alone, in the high-pressure limit, so a small molecule at a reactor's pressure can be far slower, and a surface far faster. The rates aren't checked against measurements, and an error of 10 kJ/mol changes one 8-fold at 300 °C. The methods share their entropies, whose error can be tenfold too, and isn't in the spread.", "200 °C": {"log10_of_the_rate_per_s": {"ωB97M-V": -10.9, "PBE0-D3(BJ)": -9.4, "r²SCAN-D4": -7.4, "ωB97M(2)": -11.0, "CCSD(T)": -10.5}, "spread_across_methods_in_powers_of_ten": 3.6, "in_ωB97M-V": {"set_by": "the products' parting", "ΔH_kJ_per_mol": 262, "log10_of_the_prefactor_of_exp(−ΔH/RT)_per_s": 18.0}}, "300 °C": {"log10_of_the_rate_per_s": {"ωB97M-V": -5.9, "PBE0-D3(BJ)": -4.6, "r²SCAN-D4": -2.9, "ωB97M(2)": -5.9, "CCSD(T)": -5.5}, "spread_across_methods_in_powers_of_ten": 3.0, "in_ωB97M-V": {"set_by": "the products' parting", "ΔH_kJ_per_mol": 262, "log10_of_the_prefactor_of_exp(−ΔH/RT)_per_s": 18.0}}, "400 °C": {"log10_of_the_rate_per_s": {"ωB97M-V": -2.3, "PBE0-D3(BJ)": -1.2, "r²SCAN-D4": 0.2, "ωB97M(2)": -2.3, "CCSD(T)": -2.0}, "spread_across_methods_in_powers_of_ten": 2.5, "in_ωB97M-V": {"set_by": "the products' parting", "ΔH_kJ_per_mol": 261, "log10_of_the_prefactor_of_exp(−ΔH/RT)_per_s": 18.0}}}, "species": [{"species": "InMe2(OH)", "name": "hydroxodimethylindium", "formula": "C2H7InO", "spin": "singlet", "starts_relaxed": {"by the learned potential": 24, "by DFT, until clearly higher": 1}, "in_PBE0-D3(BJ)": {"bonds_to_the_centre": [{"ligand": "Me", "count": 1, "distances_Å": {"In–C": 2.148}, "bond_order": 0.84, "relaxed_force_constant_N_per_m": 192, "ligand's_intrinsic_charge_e": -0.31}, {"ligand": "Me", "count": 1, "distances_Å": {"In–C": 2.138}, "bond_order": 0.86, "relaxed_force_constant_N_per_m": 200, "ligand's_intrinsic_charge_e": -0.3}, {"ligand": "OH", "count": 1, "distances_Å": {"In–O": 2.01}, "bond_order": 0.78, "relaxed_force_constant_N_per_m": 268, "ligand's_intrinsic_charge_e": -0.52}], "angles_degrees": {"C–In–C": [138], "C–In–O": [109, 114]}, "centre's_charge_e": {"intrinsic": 1.13, "Bader": 1.39}, "dipole_moment_D": 2.46, "highest_filled_level_eV": -7.47, "orbital_gap_eV": 6.7, "zero_point_energy_kJ_per_mol": 220.1, "entropy_at_298_K_J_per_mol_K": 373, "strongest_harmonic_infrared_bands_[cm⁻¹,km/mol]": [[355, 80], [568, 105], [722, 42], [744, 40], [769, 87]], "atoms_Å": "In 0.000 0.000 0.000; C 0.606 -0.623 -1.964; H -0.047 -1.399 -2.360; H 1.626 -1.007 -1.922; H 0.592 0.234 -2.638; C -1.430 -0.590 1.475; H -1.963 0.295 1.820; H -2.142 -1.318 1.090; H -0.903 -1.023 2.327; O 1.038 1.571 0.703; H 1.707 1.903 0.105"}}, {"species": "InMe(OH)", "name": "hydroxo(methyl)indium", "formula": "CH4InO", "spin": "doublet", "⟨S²⟩_in_ωB97M-V": 0.757, "starts_relaxed": {"by the learned potential": 32, "by DFT, until clearly higher": 3}, "in_PBE0-D3(BJ)": {"bonds_to_the_centre": [{"ligand": "Me", "count": 1, "distances_Å": {"In–C": 2.202}, "bond_order": 0.88, "relaxed_force_constant_N_per_m": 135, "ligand's_intrinsic_charge_e": -0.25}, {"ligand": "OH", "count": 1, "distances_Å": {"In–O": 2.014}, "bond_order": 0.84, "relaxed_force_constant_N_per_m": 254, "ligand's_intrinsic_charge_e": -0.5}], "angles_degrees": {"C–In–O": [111]}, "centre's_charge_e": {"intrinsic": 0.75, "Bader": 0.95}, "centre's_intrinsic_spin_population": 0.64, "dipole_moment_D": 1.9, "highest_filled_level_eV": -5.59, "orbital_gap_eV": 2.76, "zero_point_energy_kJ_per_mol": 124.1, "entropy_at_298_K_J_per_mol_K": 329, "strongest_harmonic_infrared_bands_[cm⁻¹,km/mol]": [[303, 74], [551, 112], [724, 94], [3062, 8], [3915, 53]], "atoms_Å": "In 0.000 0.000 0.000; C 2.048 -0.477 -0.655; H 2.482 -1.232 -0.004; H 2.000 -0.845 -1.679; H 2.607 0.457 -0.607; O -0.336 1.983 -0.097; H -1.210 2.277 0.163"}}, {"species": "Me", "name": "methyl radical", "formula": "CH3", "smiles": "[CH3]", "spin": "doublet", "⟨S²⟩_in_ωB97M-V": 0.753}], "run_times": ["search over shapes, conformers and spins, with the learned potential OrbMol-v2, 3 runs (4 to 11 atoms): 14 to 46 s each on 4 vCPUs (AMD EPYC).", "PBE0-D3(BJ) relaxations and vibrations, in the DFT code, 3 runs (4 to 11 atoms): 14 to 224 s each on 4 vCPUs (AMD EPYC, Intel Xeon).", "single points in four functionals, with PBE0's charges and bond orders, in the DFT code, 3 runs (4 to 11 atoms): 15 to 70 s each on 4 vCPUs (AMD EPYC).", "PBE0 single points without and with spin–orbit coupling, in the DFT code, 3 runs (4 to 11 atoms): 3 to 30 s each on 4 vCPUs (AMD EPYC).", "CCSD(T) in a triple-zeta basis, and MP2 in a quadruple-zeta one, in the DFT code (11 atoms): 15 s on 16 vCPUs (AMD EPYC).", "CCSD(T) in a triple-zeta basis, and MP2 in a quadruple-zeta one, in the DFT code (7 atoms): 50 s on 8 vCPUs (AMD EPYC).", "CCSD(T) in a triple-zeta basis, and MP2 in a quadruple-zeta one, in the DFT code (4 atoms): 4 s on 4 vCPUs (AMD EPYC).", "PBE0-D3(BJ) single points of the two unrelaxed fragments, in the DFT code (7 atoms): 6 s on 4 vCPUs (AMD EPYC)."]}